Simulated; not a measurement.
{"reaction": "AlH2(CF3) → AlH(CF3) + H", "what": "Loss of H from dihydrido(trifluoromethyl)aluminium as a radical, in the gas", "ligands": {"CF3": "trifluoromethyl"}, "about": "Each species is calculated as one uncharged molecule in vacuum, in its lowest form found, whatever its form in a real solid, liquid or vapour. Molecules are chosen to fill series, and some have never been made.", "series": ["Loss of H from MH2(CF3) as a radical, in the gas", "Loss of X from Al(CF3)X2 as a radical, in the gas", "Loss of H from AlH2Z as a radical, in the gas"], "method": {"program": "The DFT code, in Gaussian basis sets, with all electrons and scalar relativity (X2C).", "structures": "Shapes, conformers and spins were searched with the learned potential OrbMol-v2. The lowest few of each spin were then relaxed in PBE0-D3(BJ), which also gave the harmonic vibrations. That used x2c-TZVPPall on C and H, and the energies' basis on other atoms.", "energies": "Single points on those structures, each with a search for lower electronic states, in x2c-TZVPPall (quadruple zeta from K on) with added diffuse functions, and with no counterpoise correction. Open shells are unrestricted, and so is a singlet where that lowers it. Each species has the spin that is lowest in ωB97M-V, which is the main method. ωB97M(2) is a double hybrid.", "CCSD(T)": "On restricted Hartree–Fock orbitals, in x2c-TZVPPall, plus MP2's change on going to x2c-QZVPPall with added diffuse functions. Hf to Hg instead have cc-pwCVTZ-PP and cc-pwCVQZ-PP, with core potentials. The valence is correlated, with any shells just under it, and the rest is frozen. It isn't extrapolated to a complete basis.", "thermal_terms": "An ideal gas at 1 bar, of rigid rotors with PBE0-D3(BJ)'s unscaled harmonic vibrations. The entropy of modes under about 100 cm⁻¹ is damped by Grimme's formula. Only one conformer counts, so entropies and free energies of floppy molecules are rough. All the methods share these terms, and the spin–orbit shift.", "charges_and_bond_orders": "Intrinsic charges and spin populations come from the DFT code's own form of intrinsic atomic orbitals, and bond orders are Wiberg–Mayer indices in similar orbitals.", "spin_orbit_coupling": "Only degenerate radicals' first-order lowering is counted, from their PBE0 orbitals, or for a free atom from the DFT code's built-in PBE atom."}, "check_against_measurements": "This reaction counts as unchecked, as the check had too few cases like it. On 36 measured main-group bond enthalpies (nearly all to H, halogens or alkyls, and none of them to Ga or In), ωB97M-V is off by a mean of 10 kJ/mol (3.1%), and passes the marks that were set beforehand.", "check_of_the_search": "Of 139 random reactions that were searched again, with 2.5 times the effort and other random starts, 0 of 263 species and 2 of 32 saddles came out over 4 kJ/mol lower. The largest fall in a barrier was 41 kJ/mol (13%). The reaction enthalpies moved by a mean of 0.1 kJ/mol (0.04%). That leaves out 1 whose repeat hadn't ended.", "products_less_reactants": {"enthalpy_at_298_K_kJ_per_mol": {"ωB97M-V": 358.4, "PBE0-D3(BJ)": 332.3, "r²SCAN-D4": 335.8, "ωB97M(2)": 355.1, "CCSD(T)": 354.9}, "agreement": "The 5 values agree on its sign. They span 26 kJ/mol, or 7% of ωB97M-V's.", "its_parts_kJ_per_mol": {"ωB97M-V electronic energy": 373.2, "spin–orbit shift": 0.0, "PBE0-D3(BJ) zero-point energy": -19.8, "heating to 298 K": 5.0}, "PBE0-D3(BJ)_entropy_at_298_K_J_per_mol_K": 116, "ωB97M-V_Gibbs_energy_at_1_bar_kJ_per_mol": {"298 K": 324, "500 K": 300, "700 K": 275}, "D3(BJ)_dispersion's_part_of_PBE0's_value_kJ_per_mol": 0.5}, "the_broken_bond_in_PBE0-D3(BJ)": {"ligand": "H", "distances_Å": {"Al–H": 1.575}, "bond_order": 0.93, "relaxed_force_constant_N_per_m": 221, "ligand's_intrinsic_charge_e": -0.22, "ligand's_Bader_charge_e": -0.72, "electronic_energy_to_part_the_unrelaxed_fragments_kJ_per_mol": 348, "their_relaxation_afterwards_kJ_per_mol": {"the rest": -1, "the ligand": 0}}, "ceilings_on_the_rate": {"method": "A rough ceiling, as no path was searched: the equilibrium constant, times the rate at which the two products would rejoin if every collision of hard spheres 5 Å across did so, and at most kT/h. A barrier to rejoining, a change of spin or the need to line up makes the real rate lower, perhaps by powers of ten. It's the forward rate alone, in the high-pressure limit, so a small molecule at a reactor's pressure can be far slower, and a surface far faster. The rates aren't checked against measurements, and an error of 10 kJ/mol changes one 8-fold at 300 °C. The methods share their entropies, whose error can be tenfold too, and isn't in the spread.", "200 °C": {"log10_of_the_rate_per_s": {"ωB97M-V": -22.8, "PBE0-D3(BJ)": -20.0, "r²SCAN-D4": -20.3, "ωB97M(2)": -22.5, "CCSD(T)": -22.5}, "spread_across_methods_in_powers_of_ten": 2.9, "in_ωB97M-V": {"set_by": "the products' parting", "ΔH_kJ_per_mol": 360, "log10_of_the_prefactor_of_exp(−ΔH/RT)_per_s": 16.9}}, "300 °C": {"log10_of_the_rate_per_s": {"ωB97M-V": -15.9, "PBE0-D3(BJ)": -13.5, "r²SCAN-D4": -13.9, "ωB97M(2)": -15.6, "CCSD(T)": -15.6}, "spread_across_methods_in_powers_of_ten": 2.4, "in_ωB97M-V": {"set_by": "the products' parting", "ΔH_kJ_per_mol": 361, "log10_of_the_prefactor_of_exp(−ΔH/RT)_per_s": 17.0}}, "400 °C": {"log10_of_the_rate_per_s": {"ωB97M-V": -11.1, "PBE0-D3(BJ)": -9.0, "r²SCAN-D4": -9.3, "ωB97M(2)": -10.8, "CCSD(T)": -10.8}, "spread_across_methods_in_powers_of_ten": 2.0, "in_ωB97M-V": {"set_by": "the products' parting", "ΔH_kJ_per_mol": 361, "log10_of_the_prefactor_of_exp(−ΔH/RT)_per_s": 17.0}}}, "species": [{"species": "AlH2(CF3)", "name": "dihydrido(trifluoromethyl)aluminium", "formula": "CH2AlF3", "spin": "singlet", "starts_relaxed": {"by the learned potential": 24, "by DFT, until clearly higher": 4}, "in_PBE0-D3(BJ)": {"bonds_to_the_centre": [{"ligand": "H", "count": 2, "distances_Å": {"Al–H": 1.575}, "bond_order": 0.93, "relaxed_force_constant_N_per_m": 221, "ligand's_intrinsic_charge_e": -0.22}, {"ligand": "CF3", "count": 1, "distances_Å": {"Al–C": 2.03}, "bond_order": 0.74, "relaxed_force_constant_N_per_m": 197, "ligand's_intrinsic_charge_e": -0.38}], "angles_degrees": {"C–Al–H": [117], "H–Al–H": [126]}, "centre's_charge_e": {"intrinsic": 0.82, "Bader": 2.25}, "dipole_moment_D": 2.35, "highest_filled_level_eV": -8.79, "orbital_gap_eV": 6.57, "zero_point_energy_kJ_per_mol": 69.1, "entropy_at_298_K_J_per_mol_K": 330, "strongest_harmonic_infrared_bands_[cm⁻¹,km/mol]": [[598, 204], [756, 269], [1055, 220], [1092, 199], [1975, 199]], "atoms_Å": "Al 0.000 0.000 0.000; H 0.581 1.082 -0.986; H -0.613 -1.389 -0.419; F -0.891 -0.164 2.715; C 0.091 0.410 1.986; F 1.262 -0.060 2.499; F 0.058 1.727 2.283"}}, {"species": "AlH(CF3)", "name": "hydrido(trifluoromethyl)aluminium", "formula": "CHAlF3", "spin": "doublet", "⟨S²⟩_in_ωB97M-V": 0.751, "starts_relaxed": {"by the learned potential": 24, "by DFT, until clearly higher": 5}, "in_PBE0-D3(BJ)": {"bonds_to_the_centre": [{"ligand": "H", "count": 1, "distances_Å": {"Al–H": 1.596}, "bond_order": 0.93, "relaxed_force_constant_N_per_m": 196, "ligand's_intrinsic_charge_e": -0.2}, {"ligand": "CF3", "count": 1, "distances_Å": {"Al–C": 2.051}, "bond_order": 0.76, "relaxed_force_constant_N_per_m": 177, "ligand's_intrinsic_charge_e": -0.37}], "angles_degrees": {"C–Al–H": [113]}, "centre's_charge_e": {"intrinsic": 0.57, "Bader": 1.49}, "centre's_intrinsic_spin_population": 0.85, "dipole_moment_D": 2.51, "highest_filled_level_eV": -6.36, "orbital_gap_eV": 3.42, "zero_point_energy_kJ_per_mol": 49.3, "entropy_at_298_K_J_per_mol_K": 331, "strongest_harmonic_infrared_bands_[cm⁻¹,km/mol]": [[574, 109], [1067, 251], [1092, 194], [1170, 210], [1854, 161]], "atoms_Å": "Al 0.000 0.000 0.000; H -1.542 0.370 -0.183; F 2.526 0.588 -1.293; C 1.213 0.870 -1.407; F 0.854 0.498 -2.659; F 1.114 2.222 -1.369"}}, {"species": "H", "name": "hydrogen atom", "formula": "H", "smiles": "[H]", "spin": "doublet", "⟨S²⟩_in_ωB97M-V": 0.75}], "run_times": ["search over shapes, conformers and spins, with the learned potential OrbMol-v2, 2 runs (6 to 7 atoms): 23 to 25 s each on 4 vCPUs (AMD EPYC).", "PBE0-D3(BJ) relaxations and vibrations, in the DFT code, 3 runs (1 to 7 atoms): 4 to 276 s each on 4 vCPUs (AMD EPYC, Intel Xeon).", "single points in four functionals, with PBE0's charges and bond orders, in the DFT code, 3 runs (1 to 7 atoms): 7 to 54 s each on 4 vCPUs (AMD EPYC, Intel Xeon).", "CCSD(T) in a triple-zeta basis, and MP2 in a quadruple-zeta one, in the DFT code, 2 runs (6 to 7 atoms): 23 to 73 s each on 8 vCPUs (AMD EPYC).", "CCSD(T) in a triple-zeta basis, and MP2 in a quadruple-zeta one, in the DFT code (1 atoms): 2 s on 4 vCPUs (AMD EPYC).", "PBE0-D3(BJ) single points of the two unrelaxed fragments, in the DFT code (6 atoms): 8 s on 4 vCPUs (AMD EPYC)."]}